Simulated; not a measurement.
{"formula": "La4PdGe2", "space_group": "I-42d", "property": "plasma frequency and Fermi velocity", "method": {"name": "r²SCAN", "program": "The DFT code and BoltzTraP2 26.3.1", "known_error": "In our tests on 28 metals, its plasma frequencies missed the measured ones by 13% in the median and were mostly too high, most of all in the magnets Fe and FeSn, at 1.7 and 2.6 times the measured."}, "notes": ["BoltzTraP2 interpolated the bands from 349 irreducible k-points. The sums over the Fermi surface are at 300 K, without spin–orbit coupling. The plasma frequency is Drude's, unscreened. All electrons are taken to have one mean free path λ, which isn't calculated. Correlations that make electrons heavier are left out."], "values": {"plasma_frequency_eV": 1.26, "rms_fermi_velocity_1e5_m_per_s": 1.44, "resistivity_times_mean_free_path_1e-16_ohm_m2": 48.5, "lowest_plasma_frequency_eV": 1.14, "highest_plasma_frequency_eV": 1.32, "resistivity_times_mean_free_path_along_best_axis_1e-16_ohm_m2": 44.1, "resistivity_times_mean_free_path_along_worst_axis_1e-16_ohm_m2": 60.5}, "structure": {"cell": {"a": 9.144, "c": 9.699}, "sites": [["La", "16e", 0.0693, 0.1913, 0.3153], ["Pd", "4a", 0, 0, 0], ["Ge", "8d", 0.3813, 0.25, 0.125]], "relaxed_in": "r²SCAN", "starting_structure": "a calculated one from the Alexandria database"}, "ground_state": {"method": "r²SCAN", "program": "dft", "energy_above_hull_meV_per_atom": 56, "magnetic_order": "none"}, "notes_on_the_results": {"notes": ["The plasma frequency is 1.32 eV in the ab plane and 1.14 along c, with a root mean square of 1.26. On their own k-mesh, these sums have 0.85 states per eV and atom at the Fermi level.", "The resistivity times λ is 44.1 × 10⁻¹⁶ Ω m² in the ab plane and 60.5 along c, with a harmonic mean of 48.5."]}, "run_times": {"this_property": ["r²SCAN single point with band energies, 7 runs (14 atoms, 5×5×5 k-mesh): from 9 s (bands at 27 k-points) to 2.0 min (bands at 349 k-points) on 16 vCPUs, summing to 6.3 min.", "BoltzTraP2, band interpolation and Boltzmann transport, 4 runs (14 atoms, 7 bands): from 2 s (27 irreducible k-points) to 3 s (349 irreducible k-points) on 4 vCPUs (Intel Xeon), summing to 10 s.", "Together these used 1.7 vCPU-hours."]}}